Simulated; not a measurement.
{"formula": "RuIrPdPt", "space_group": "P4mm", "property": "surface energy and work function", "of": {"face": "(1 0 1)", "terminations": ["Ru, with Pt at 0.64 Å beneath it as cut", "Ir, with Pd at 0.62 Å beneath it as cut"]}, "method": {"name": "r²SCAN on a slab", "program": "dft", "known_error": "In our r²SCAN tests, work functions were 0.2 eV too low on average and up to 0.7 (37 faces of 16 crystals), and five elements' mean surface energies within 21% of measurement; compounds' are untested."}, "notes": ["The surface stress is rough: in our test on one face of a metal, it went from 0.8 to 1.9 N/m with the mesh and the thickness.", "The cut breaks 8.9 Ir–Pd (2.78 Å), 8.9 Pd–Pt (2.83 Å), 8.9 Ru–Ir (2.61 Å), 8.9 Ru–Pt (2.74 Å), 4.4 Ir–Ir (2.72 Å), 4.4 Pd–Pd (2.72 Å), 4.4 Pt–Pt (2.72 Å) and 4.4 Ru–Ru (2.72 Å) bonds per nm², for the two new faces together.", "The slab's two sides differ, so its energy and stress are their means, and any pair of numbers is in the order of the terminations.", "The slab is bare and stoichiometric. A learned potential (PET-OMat) chose its cut and starting positions, from which r²SCAN relaxed it, with its middle held. A reconstruction may have been missed, and no other thickness was tried.", "The values leave out spin–orbit coupling."], "values": {"mean_surface_energy_J_per_m2": 2.47, "work_function_eV": [4.85, 5.05], "mean_tensile_surface_stress_averaged_over_directions_N_per_m": 3.4, "outer_atoms_move_out_from_slab_middle_A": [{"Ru": -0.16}, {"Ir": -0.15}]}, "structure": {"cell": {"a": 2.722, "c": 7.804}, "sites": [["Ru", "1a", 0, 0, 0], ["Ir", "1b", 0.5, 0.5, 0.2267], ["Pd", "1a", 0, 0, 0.4844], ["Pt", "1b", 0.5, 0.5, 0.75]], "relaxed_in": "r²SCAN", "starting_structure": "a calculated one from the Alexandria database", "slab": {"atoms": 24, "thickness_A": 15.4, "surface_cell": {"a": 2.72, "b": 8.27, "gamma": 90.0}}}, "ground_state": {"method": "r²SCAN", "program": "dft", "energy_above_hull_meV_per_atom": 17, "magnetic_order": "none"}, "notes_on_the_results": {"notes": ["Another cut of this face gives 2.47 J/m², as the mean of its two sides."]}, "run_times": {"this_property": ["The learned potential PET-OMat, first guess at the structure, which DFT may not use (4 atoms): 13 s on 4 vCPUs (AMD EPYC).", "The learned potential PET-OMat, screening and relaxations of candidate slabs, 3 runs (at most 112 atoms): from 30 s (1 face) to 1.9 min (14 faces) on 16 vCPUs, summing to 3.2 min.", "r²SCAN relaxation in a fixed cell (8 atoms, 196 k-points, cell with vacuum, 4 steps): 41 s on 4 vCPUs (Intel Xeon).", "r²SCAN relaxation in a fixed cell, 4 runs (cell with vacuum): from 37 s (24 atoms, 70 k-points, 5 steps) to 4.5 min (48 atoms, 42 k-points, 5 steps) on 16 vCPUs, summing to 7.3 min.", "r²SCAN single point, 6 runs: from 53 s (4 atoms, 3,600 k-points) to 3.0 min (8 atoms, 2,080 k-points) on 4 vCPUs (Intel Xeon), summing to 11 min.", "r²SCAN single point, 4 runs (cell with vacuum): from 51 s (24 atoms, 140 k-points) to 3.2 min (48 atoms, 80 k-points) on 16 vCPUs, summing to 6.8 min.", "Together these used 5.4 vCPU-hours.", "These runs were for 5 cuts of its faces together."]}}